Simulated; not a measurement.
{"formula": "Ag2Zn8Al", "space_group": "C2/m", "property": "optical response and colour of a metal", "method": {"name": "r²SCAN", "program": "dft", "known_error": "In our tests on 21 metals, its reflectance near 633 nm missed the measured one by 4 percentage points in the median, but by 19 to 28 in copper, TiN and AuAl₂, and in an earlier test by 38 in VN."}, "notes": ["The spectrum is that of independent particles, without local fields or spin–orbit coupling. The free electrons' damping isn't calculated, but taken as 0.1 eV. The transitions between bands are smeared by 0.1 eV, and their lifetimes, which would smooth peaks and dips, are left out.", "A reflectance is a flat surface's at normal incidence, and the colour is that of its mirror reflection in daylight. They and ε are means over polarisations. The film is free-standing and has that mean ε, and the sunlight is AM1.5G. The sphere is far smaller than the wavelength, and a value for a range is a mean over photon energy. The dip is the lowest clear local minimum from 390 to 750 nm, and its place is only rough.", "The lowest plasmon is taken as the first energy at which ε₁ rises through zero with an ε₂ under 2, or under 5 if that zero is sharp. The strongest peak of energy loss can lie far higher. Over 8 eV ε₁ often grazes zero, so the plasmon can be many eV wide, and another zero could have counted. Its energy hasn't been tested against measurement."], "structure": {"cell": {"a": 13.944, "b": 3.875, "c": 6.256, "beta": 103.95}, "sites": [["Ag", "4i", 0.2756, 0, 0.3549], ["Zn", "4i", 0.0881, 0, 0.451], ["Zn", "4i", 0.178, 0, 0.9086], ["Zn", "4i", 0.3639, 0, 0.8241], ["Zn", "4i", 0.4599, 0, 0.2736], ["Al", "2a", 0, 0, 0]], "relaxed_in": "r²SCAN", "starting_structure": "a calculated one from the Alexandria database"}, "values": {"unscreened_plasma_energy_of_free_electrons_eV": 8.0, "least_unscreened_plasma_energy_over_polarisations_eV": 6.66, "polarisation_of_plasmon_and_onset": "in the direction in which the crystal conducts best", "lowest_plasmon_eV": 11.37, "interband_onset_eV": null, "reflectance_percent": {"450 nm": 78, "550 nm": 83, "633 nm": 86, "650 nm": 87}, "permittivity_at_633_nm": {"ε1": -32, "ε2": 16}, "dip_in_reflectance": {"wavelength_nm": 400, "reflectance_percent": 74}, "interband_ε2": {"0.5 eV": 158, "0.75 eV": 108, "1 eV": 61, "1.25 eV": 40, "1.5 eV": 29, "2 eV": 15, "3 eV": 9.6, "5 eV": 2.2}, "plasmonic_quality_−ε1/ε2_at_633_nm": 2.0, "colour_CIELAB": {"L*": 93, "a*": 1, "b*": 4, "C*": 4}, "sunlight_absorbed_by_an_opaque_piece_percent": 15, "daylight_through_a_10_nm_film_percent": 18, "width_of_hyperbolic_range_eV": 0.0, "absorption_of_a_small_sphere_in_water_um2_per_um3": {"400 to 700 nm": 8.3, "700 to 1350 nm": 1.2}, "mean_interband_ε2_from_800_to_2500_nm": 74}, "ground_state": {"method": "r²SCAN", "program": "dft", "energy_above_hull_meV_per_atom": 48, "magnetic_order": "none"}, "notes_on_the_results": {"notes": ["The free electrons' plasma energy is 8.00 eV (8.7 along b, 8.5 nearly perpendicular to the ab plane and 6.7 at 9° from a). The plasmon is given for light polarised in the direction in which the crystal conducts best. With the transitions between bands, the lowest plasmon lies at 11.37 eV, where that polarisation's ε₁ rises through zero and ε₂, with the free electrons' part, is 1.0.", "For light polarised in the direction in which the crystal conducts best, the ε₂ of the transitions between bands is already over 1 at 0.3 eV, the lowest energy that is looked at, so no onset is given. A clear window, in which it stays under 1 just above the plasmon, is looked for only where the plasmon lies under 5 eV.", "At 633 nm, depending on the polarisation, the reflectance runs from 83 to 89%, a contrast of 6 points.", "The absorption of a small sphere of it in water has no strong, clear peak between 0.5 and 5 eV, but rises to 139 μm² per μm³ by 5 eV. The sphere's plasmon needs ε₁ near −3.5 and a small ε₂."]}, "run_times": {"this_property": ["r²SCAN single point with independent-particle optics (11 atoms, 392 k-points, 196-point k-mesh for the optics, 122 bands, k·p interpolation between the k-points): 46 s on 16 vCPUs (AMD EPYC)."]}}